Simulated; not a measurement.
{"formula": "ThCu2", "space_group": "P6/mmm", "property": "Raman spectrum", "method": {"name": "harmonic modes at Γ, from force constants by perturbation theory in r²SCAN", "program": "The DFT code, with our own scripts for the modes and their symmetries", "known_error": "In our tests on 8 metals, half of 23 measured Raman lines were met within 2.1%, but three were 13 to 15% off."}, "notes": ["The lines' areas aren't calculated.", "The k-points can move a metal's low modes far: in our tests a denser mesh raised one by half in one metal, and made a large imaginary one real in another.", "The vibrations are calculated without spin–orbit coupling, which can shift them with such heavy atoms."], "caution": "Some of these results are doubtful; see the notes after them.", "values": {"lines_allowed_by_symmetry": 1, "strongest_line_cm-1": 193, "strongest_line_percent_of_area": null, "strongest_line_efficiency_1e-9_per_cm_per_sr": null, "total_efficiency_1e-9_per_cm_per_sr": null, "lines": [{"frequency_cm-1": 193, "symmetry": "E2g", "kinetic_energy_and_motion": "Cu 100%"}], "optical_modes_by_where_symmetry_allows_them": {"Raman": "E2g", "infrared": "A2u + E1u", "neither Raman nor infrared": "B1g"}}, "structure": {"cell": {"a": 4.357, "c": 3.502}, "sites": [["Th", "1a", 0, 0, 0], ["Cu", "2d", "1/3", "2/3", 0.5]], "relaxed_in": "r²SCAN", "starting_structure": "a measured one from the Crystallography Open Database"}, "ground_state": {"method": "r²SCAN", "program": "dft", "energy_above_hull_meV_per_atom": 0, "magnetic_order": "none"}, "notes_on_the_results": {"notes": ["In r²SCAN the crystal has no gap, so any laser would be in resonance.", "A separate calculation of its harmonic spectrum, by frozen waves, found no imaginary mode at its own wavevectors.", "The remaining notes are on the crystal's structure and ground state.", "Learned potentials relaxed some other structures of this formula and put them higher, and DFT didn't calculate them, so one may still be lower."]}, "run_times": {"this_property": ["r²SCAN DFPT Γ-point phonons with their ground state (3 atoms, 4,275 k-points): 92 s on 16 vCPUs (AMD EPYC)."]}}